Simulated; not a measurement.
{"formula": "Hf3Mn2Fe7", "space_group": "R-3m", "property": "magnetic moments under pressure", "method": {"name": "r²SCAN, from cells of slightly less and more volume with the shape and atoms relaxed, at 0 K", "program": "dft", "known_error": "In our tests of r²SCAN on three strongly magnetic metals, the net moment's fall with pressure was within 12% of the measured one in two of them, but three times too small in YFe₂, and in 29 crystals whose d ln m/d ln V was 1 or more, another meta-GGA found no magnetic order in half, and typically differed by a factor of two in the rest."}, "notes": ["The values leave out spin–orbit coupling.", "The remaining notes are on the crystal's structure and ground state.", "r²SCAN puts the magnetic metals Cr, Fe and Co too low in energy beside many of their compounds, so one that has been made can seem unstable, most of all where that element is among its competing phases.", "r²SCAN can give a metal moments that are too large, or that the real one lacks, and can choose the wrong order."], "values": {"log_moment_slope_with_log_volume": 1.37, "hydrostatic_bulk_modulus_GPa": 134}, "structure": {"cell": {"a": 4.93, "c": 24.204}, "sites": [["Hf", "3a", 0, 0, 0], ["Hf", "6c", 0, 0, 0.1417], ["Mn", "6c", 0, 0, 0.334], ["Fe", "3b", 0, 0, 0.5], ["Fe", "18h", 0.1636, 0.8364, 0.2481]], "relaxed_in": "r²SCAN", "starting_structure": "a calculated one from the Alexandria database"}, "ground_state": {"method": "r²SCAN", "program": "dft", "energy_above_hull_meV_per_atom": 91, "magnetic_order": "antiferromagnetic"}, "notes_on_the_results": {"notes": ["With 2% less and more volume (steps of 0.02 in ln V), and the shape and atoms relaxed, in the same magnetic order, the pressure changes by +2.77 and −2.58 GPa, which is a bulk modulus of 134 GPa. Each 1% of volume changes a by 0.33% and c by 0.33%.", "The integral of the spin density's size, which is 2.22 μB per atom, changes by −2.85% when squeezed and by +2.64% when stretched, so d ln m/d ln V is 1.37."]}, "run_times": {"this_property": ["r²SCAN relaxation in a fixed cell, 5 runs (24 atoms, 256 k-points, spin-polarised): from 98 s (2 steps) to 4.2 min (3 steps) on 16 vCPUs (Intel Xeon), summing to 14 min."]}}